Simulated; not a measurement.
{"formula": "AcRh(AsO4)2", "space_group": "C2/m", "property": "effective masses", "method": {"name": "r²SCAN without spin–orbit coupling or phonons, as the bare bands' conductivity masses, averaged over each edge's carriers at 300 K", "program": "The DFT code and BoltzTraP2 26.3.1"}, "notes": ["A carrier's mass is the harmonic mean over directions.", "The distance to the next band is the least at one k-point, among the states within 0.1 eV of the edge.", "Spin–orbit coupling on its heavy atoms can change the masses markedly.", "Values are capped at 50 mₑ. A heavier mass is only rough, and the interpolation's noise can make it far too light.", "Coordinates of k are in the reciprocal axes of the conventional cell.", "The remaining notes are on the crystal's structure and ground state.", "In our tests on compounds of Rh, Ir, Pd, Pt or Au with oxygen or a halogen, the gap in r²SCAN was typically 30 to 50% narrower than HSE06's, which may itself be too wide."], "caution": "Some of these results are doubtful; see the notes after them.", "values": {"electron_mass_mₑ": 2.0, "electron_masses_by_direction_mₑ": {"along b": 0.87, "at 4° from [10−1]": 2.9, "along [101]": "over 50"}, "electron_density_of_states_mass_mₑ": 5.9, "effective_density_of_conduction_states_at_300_K_per_cm3": 3.6e+20, "conduction_bottom_at": "zone-boundary point k = (0.5, 0.5, 0)", "distance_to_the_next_conduction_band_eV": 0.54, "hole_mass_mₑ": 3.6, "hole_masses_by_direction_mₑ": {"along b": 2.2, "along a": 2.6, "normal to the ab plane": "over 50"}, "hole_density_of_states_mass_mₑ": 5.3, "effective_density_of_valence_states_at_300_K_per_cm3": 3.1e+20, "valence_top_at": "zone-boundary point k = (1, 0, −0.5)", "distance_to_the_next_valence_band_eV": 0.56}, "structure": {"cell": {"a": 8.109, "b": 5.495, "c": 7.437, "beta": 94.2}, "sites": [["Rh", "2a", 0, 0, 0], ["Ac", "2c", 0, 0, 0.5], ["As", "4i", 0.3722, 0, 0.2016], ["O", "4i", 0.2474, 0, 0.0142], ["O", "4i", 0.3032, 0, 0.4111], ["O", "8j", 0.0035, 0.2467, 0.7947]], "relaxed_in": "r²SCAN", "starting_structure": "a calculated one from the Alexandria database"}, "ground_state": {"method": "r²SCAN", "program": "dft", "energy_above_hull_meV_per_atom": 42, "magnetic_order": "none"}, "notes_on_the_results": {"notes": ["Electrons, whose edge lies at the zone-boundary point k = (0.5, 0.5, 0): 0.87 mₑ along b, 2.94 at 4° from [10−1] and 50 along [101], with a harmonic mean of 1.98. Their density-of-states mass, with all bands and valleys, is 5.92 mₑ. At the edge's own wavevector, the next band lies 0.89 eV higher. Among the states within 0.1 eV of the edge, that vertical distance falls to about 0.54 eV.", "Holes, whose edge lies at the zone-boundary point k = (1, 0, −0.5): 2.17 mₑ along b, 2.63 along a and 550 normal to the ab plane, with a harmonic mean of 3.55. Their density-of-states mass, with all bands and valleys, is 5.34 mₑ. At the edge's own wavevector, the next band lies 0.89 eV lower. Among the states within 0.1 eV of the edge, that vertical distance falls to about 0.56 eV.", "The gap of these bands, 1.77 eV, is well under HSE06's with spin–orbit coupling, 3.38, but HSE06 can overstate the gaps of such compounds, so either may be the nearer."], "on_the_method": {"known_error": "We have no test on bands as narrow as its holes', whose masses depend strongly on the functional, and whose real carriers often hop as small polarons."}}, "run_times": {"this_property": ["r²SCAN single point with band energies, 5 runs (12 atoms, 63 k-points): from 9 s (bands at 320 k-points) to 23 s (bands at 265 k-points) on 16 vCPUs, summing to 77 s.", "BoltzTraP2, band interpolation and Boltzmann transport (12 atoms, 4 bands, 617 irreducible k-points): 9 s on 4 vCPUs (AMD EPYC).", "Together these used 21 vCPU-minutes."]}}